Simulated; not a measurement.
{"formula": "YZn3N3", "space_group": "P6_3/mmc", "property": "point defect", "of": {"defect": "Li on Zn's site", "site": ["Zn", "4f", "1/3", "2/3", 0.6329]}, "method": {"name": "DD-RSH-CAM supercell at one k-point, with the atoms held where r²SCAN left them after a search in PBEsol, and corrected for its size", "program": "VASP 6.6.1, with our DFT code for the band gap and the permittivities, and pydefect 0.10.1 for the correction", "known_error": "Four deep acceptors' levels were 0.4 to 1.2 eV deeper than measured."}, "notes": ["Charges from +1 to −1 were calculated, in a supercell of 126 atoms whose images lie 10.2 Å apart. There, at one mean-value k-point, away from Γ, VASP relaxed nine defect structures with PBEsol, and then, with r²SCAN, the best at each charge that the defect held. A relaxation stops, often at its first step in the second functional, once it is predicted to gain under 4 meV more in the first or 8 meV in the second, and that gain is counted. One that runs out of steps may have up to 50 meV left. The size correction (after Kumagai and Oba) uses a static permittivity of 21 to 22 by axis. Of two sites it is on the one that is lowest at a charge of −1, by 0.57 eV in PBEsol. Its other charges were started only there, and on another site its levels may differ."], "caution": "Some of these results are doubtful; see the notes after them.", "values": {"stable_charges": null, "transition_levels": null}, "structure": {"cell": {"a": 3.4, "c": 17.219}, "sites": [["Y", "2a", 0, 0, 0], ["Zn", "2c", "1/3", "2/3", 0.25], ["Zn", "4f", "1/3", "2/3", 0.6329], ["N", "2d", "1/3", "2/3", 0.75], ["N", "4f", "1/3", "2/3", 0.0802]], "relaxed_in": "r²SCAN", "starting_structure": "a guess, made by putting other elements into a structure that a learned potential had relaxed, and scaling its cell"}, "ground_state": {"method": "r²SCAN", "program": "our DFT code", "energy_above_hull_meV_per_atom": 0, "magnetic_order": "none"}, "notes_on_the_results": {"notes": ["VASP then ran DD-RSH-CAM on three of the defect's structures and on the perfect cell, with the atoms held. Those are the states that were stable in r²SCAN or might become so, and the hybrid hasn't tested any other charge. The valence-band top is the perfect cell's highest level, moved by r²SCAN's step from its k-point to the true top, and the gap of 2.1 eV is DD-RSH-CAM's by our DFT code. DD-RSH-CAM's share of exact exchange falls from 100% at short range to 14% at long range, which is the inverse of the crystal's electronic permittivity, and is half way between at 0.3 Å.", "Its levels in DD-RSH-CAM aren't settled, since not every run finished soundly.", "Counting from the valence-band top, the study from r²SCAN's energies, in HSE06's gap of 1.8 eV, has (0/−1) shallow, about 0.026 eV from the valence-band top by a hydrogen-like model.", "These further numbers aren't settled. By DD-RSH-CAM's own states, at 0 and −1, (0/−1) lies 0.28 eV above the valence-band top. The energy of so spread a hole depends on the cell. At its one k-point, the perfect crystal's highest filled level lies 0.22 eV below the valence-band top, and the hole gains up to 0.21 eV by exchange with itself.", "The remaining notes are on the crystal's structure and ground state.", "At its size, the gap in r²SCAN is typically 20 to 40% too narrow, by our tests, and can be under half the real one."]}, "run_times": {"this_property": ["Our DFT code, r²SCAN DFPT permittivity and Born charges with their ground state (14 atoms, 162 k-points, 507-point k-mesh for the density and further k-points of its own for the field's response): 61 s on 16 vCPUs (AMD EPYC).", "Our DFT code, RPA@r²SCAN dielectric matrix at one q-point with its ground state (14 atoms, 9 k-points, 719 empty bands, 150 eV screening cutoff): 14 s on 16 vCPUs (AMD EPYC).", "Our DFT code, DD-RSH-CAM single point (14 atoms, 128 k-points): 52 s on 16 vCPUs (AMD EPYC).", "Our DFT code, r²SCAN single point (14 atoms, 98 k-points): 8 s on 4 vCPUs (AMD EPYC).", "Our DFT code, HSE06 single point (14 atoms, 128 k-points): 29 s on 16 vCPUs (AMD EPYC).", "Our DFT code, r²SCAN single point with band energies (14 atoms, 162 k-points, bands at 4 k-points): 10 s on 4 vCPUs (AMD EPYC).", "Our DFT code, r²SCAN DFPT Γ-point phonons, permittivity and Born charges with their ground state (14 atoms, 162 k-points, 507-point k-mesh for the density and further k-points of its own for the field's response): 88 s on 16 vCPUs (AMD EPYC).", "pydefect, finite-size charge corrections, 12 runs: 2 to 4 s each on 4 vCPUs, summing to 32 s.", "Its runs, timed or not, include those on the perfect crystal, and the semilocal search for the defect's structures."]}}